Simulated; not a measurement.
{"formula": "LaCuO2", "space_group": "R-3m", "property": "point defect", "of": {"defect": "Mg on La's site"}, "method": {"name": "HSE06 supercell at one k-point, with the atoms held where r²SCAN left them after a search in PBEsol, and corrected for its size", "program": "VASP 6.6.1, with our DFT code for the band gap and the permittivities, and pydefect 0.10.1 for the correction", "known_error": "Only two deep acceptors' levels were checked, which were 0.06 and 0.13 eV deeper than measured; it binds localised holes less deeply than our study in r²SCAN, by up to 2 eV in the widest gaps."}, "notes": ["Charges from +1 to −1 were calculated, in a supercell of 48 atoms whose images lie 9.8 Å apart. There, at one mean-value k-point, away from Γ, VASP relaxed six defect structures with PBEsol, and then, with r²SCAN, the best at each charge that the defect held. A relaxation stops, often at its first step in the second functional, once it is predicted to gain under 4 meV more in the first or 8 meV in the second, and that gain is counted. One that runs out of steps may have up to 50 meV left. The size correction (after Kumagai and Oba) uses a static permittivity of 8.3 to 14.2 by axis.", "The remaining notes are on the crystal's structure and ground state.", "r²SCAN binds monovalent Cu in oxides too weakly against divalent Cu and the metal, by about 0.1 eV for each Cu atom in our test against measurement. So it makes Cu₂O unstable against CuO and Cu, though the real one is stable.", "r²SCAN puts Cu's and Ag's filled d levels too high, so such a compound's gap is typically 0.8 to 1.5 eV too narrow, and can close."], "caution": "Some of these results are doubtful; see the notes after them.", "structure": {"cell": {"a": 3.853, "c": 16.889}, "sites": [["La", "3a", 0, 0, 0], ["Cu", "3b", 0, 0, 0.5], ["O", "6c", 0, 0, 0.3937]], "relaxed_in": "r²SCAN", "starting_structure": "a measured one from the Crystallography Open Database"}, "values": {"host_band_gap_eV": 3.87, "stable_charges": [0, -1], "further_charges_may_be_stable": true, "transition_levels": [{"charges": "0/-1", "above_valence_band_eV": null, "below_conduction_band_eV": null}]}, "ground_state": {"method": "r²SCAN", "program": "our DFT code", "energy_above_hull_meV_per_atom": 19, "magnetic_order": "none"}, "notes_on_the_results": {"notes": ["VASP then ran HSE06 on three of the defect's structures and on the perfect cell, with the atoms held. Those are the states that were stable in r²SCAN or might become so, and the hybrid hasn't tested any other charge. The valence-band top is the perfect cell's highest level, moved by r²SCAN's step from its k-point to the true top, and the gap of 3.9 eV is HSE06's by our DFT code.", "As the Fermi level rises through the gap, the defect's charge goes from 0 to −1. (0/−1) isn't settled: at a charge of 0, the study in r²SCAN, with self-interaction taken out, traps its hole, and the hybrid binds it less than that study does, and by under 0.6 eV if at all, on a structure from that study. It isn't known whether the defect can turn positive.", "Counting from the valence-band top, the study from r²SCAN's energies, in the same gap, has (0/−1) at 0.92 eV. That study's energy at a charge of 0 isn't plain r²SCAN's, whose self-interaction tends to spread a carrier. The trapped hole's energy is taken from its orbital, as calculated in the same structure without that carrier.", "At a charge of −1, it has 6 O at 2.27 to 2.29 Å, where La had 6 O at 2.45 Å.", "With self-interaction taken out, the study in r²SCAN traps a hole 0.92 eV from the valence-band top, at a charge of 0. Methods can differ by half an eV or more on such a carrier, even on one structure.", "Much of the conduction-band bottom lies on La, whose 4f levels r²SCAN misplaces, so the defect's levels are less sure than usual.", "These further numbers aren't settled. A state at a charge of 0 isn't counted, since a carrier is bound less than in r²SCAN with its self-interaction taken out. If it is counted, then by HSE06's own states, at 0 and −1, (0/−1) lies 0.52 eV above the valence-band top.", "Places off the site weren't searched at a charge of −1, and so small an ion may lie lower at one. Only the nearest neighbours are listed, so longer bonds may be left out.", "No starting structure put a second hole into the first one's distortion, so a state with two may lie lower than any here, which would deepen its level or add one.", "HSE06 often makes so wide a gap too narrow, by a few tenths of an eV or, in the widest, by over 2 eV, so levels may lie further from one edge or both than is given, and one just inside the true gap may be missed."]}, "run_times": {"this_property": ["Our DFT code, r²SCAN single point (4 atoms, 196 k-points): 6 s on 4 vCPUs (AMD EPYC).", "Our DFT code, HSE06 single point with band energies (4 atoms, 196 k-points, bands at 1 k-point): 17 s on 16 vCPUs (AMD EPYC).", "Our DFT code, r²SCAN single point with band energies (4 atoms, 256 k-points, bands at 4 k-points): 6 s on 4 vCPUs (AMD EPYC).", "Our DFT code, r²SCAN DFPT Γ-point phonons, permittivity and Born charges with their ground state (4 atoms, 196 k-points, further k-points of its own for the field's response): 22 s on 4 vCPUs (AMD EPYC).", "pydefect, finite-size charge corrections, 10 runs: 2 to 4 s each on 4 vCPUs (AMD EPYC), summing to 26 s.", "Its runs, timed or not, include those on the perfect crystal, and the semilocal search for the defect's structures."]}}